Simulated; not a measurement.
{"formula": "K2PtAs2", "space_group": "Cmcm", "property": "phonon spectrum", "method": {"name": "harmonic phonons by finite displacements in r²SCAN+rVV10", "program": "The DFT code for the forces and phonopy 4.13 for the interpolation, with our own scripts for the force constants and sums", "known_error": "In our tests of r²SCAN on insulators without moments, the highest optical frequency at Γ, without any longitudinal shift, was typically 1.3% from the measured one (91 crystals) and the entropy at 298 K 1.2% (62), with nine in ten within about 6 and 4%, but one soft polar mode was 30% too low."}, "notes": ["The force constants are from frozen waves at 6 distinct wavevectors, on a superlattice that is at least 12 Å across.", "The LO–TO splitting is from Born charges and ε∞ found by perturbation theory with r²SCAN.", "The sums over the modes are given whether or not the crystal survives to each temperature, and leave out anharmonicity and thermal expansion.", "An instability between the calculated wavevectors could be missed, as could a weak one to a uniform strain.", "The Debye temperature is that of a Debye spectrum with the same mean frequency, and can lie far from the usual one, which rests on the sound waves.", "The dispersion's lines are in the reciprocal axes of the conventional cell, and run from Γ up to the wave that doubles the primitive cell. A point with * is interpolated, which is least sure for the lowest branches, and can make a real mode imaginary. At ζ = 0 the longitudinal modes have their shift for that direction.", "Wavevectors q are in the reciprocal axes of the conventional cell. After ≡ comes the shortest equivalent one.", "The values leave out spin–orbit coupling."], "caution": "The crystal's structure or ground state is in some doubt; see the notes after the results.", "structure": {"cell": {"a": 6.339, "b": 14.304, "c": 6.02}, "sites": [["K", "4c", 0, 0.203, 0.25], ["K", "4c", 0, 0.5806, 0.25], ["Pt", "4a", 0, 0, 0], ["As", "8g", 0.1913, 0.888, 0.25]], "relaxed_in": "r²SCAN+rVV10", "starting_structure": "a calculated one from the Materials Project"}, "values": {"has_imaginary_modes": false, "highest_frequency_cm-1": 291, "optical_frequencies_at_gamma_cm-1": [29, 47, 57, 68, 82, 85, 90, 92, 102, 103, 104, 107, 109, 110, 127, 135, 140, 142, 144, 154, 162, 165, 186, 190, 207, 273, 289], "frequencies_at_zone_boundary_cm-1": {"q = (0, 0, 1/2)": [26, 26, 48, 48, 51, 51, 72, 72, 81, 81, 89, 89, 109, 109, 113, 113, 115, 115, 140, 140, 144, 144, 166, 166, 169, 169, 198, 198, 282, 282], "q = (1/2, 1/2, 0)": [28, 32, 32, 38, 44, 68, 72, 74, 89, 95, 97, 102, 102, 104, 107, 113, 126, 127, 136, 144, 145, 148, 161, 162, 162, 190, 194, 208, 277, 291], "q = (1, 0, 0) ≡ (0, 1, 0)": [28, 29, 29, 44, 45, 48, 70, 77, 77, 85, 91, 94, 104, 109, 109, 118, 123, 131, 139, 141, 142, 143, 150, 163, 171, 183, 190, 208, 281, 290], "q = (1, 0, 1/2) ≡ (0, 1, 1/2)": [29, 29, 42, 42, 48, 48, 67, 67, 84, 84, 85, 85, 102, 102, 121, 121, 123, 123, 135, 135, 151, 151, 161, 161, 169, 169, 199, 199, 280, 280], "q = (1/2, 1/2, 1/2)": [31, 31, 45, 45, 58, 58, 68, 68, 84, 84, 100, 100, 101, 101, 109, 109, 127, 127, 135, 135, 143, 143, 165, 165, 176, 176, 199, 199, 282, 282]}, "dispersion_cm-1": {"(ζ, 0, 0)": {"ζ = 0": [0, 0, 0, 29, 47, 57, 68, 82, 85, 90, 94, 102, 103, 104, 107, 111, 127, 135, 135, 140, 142, 152, 154, 162, 165, 186, 190, 207, 273, 289], "ζ = 1/2*": [28, 31, 32, 38, 47, 68, 70, 75, 88, 91, 97, 99, 104, 107, 110, 112, 123, 130, 134, 144, 145, 146, 159, 162, 166, 189, 194, 208, 277, 291], "ζ = 1": [28, 29, 29, 44, 45, 48, 70, 77, 77, 85, 91, 94, 104, 109, 109, 118, 123, 131, 139, 141, 142, 143, 150, 163, 171, 183, 190, 208, 281, 290]}, "(0, ζ, 0)": {"ζ = 0": [0, 0, 0, 29, 47, 57, 68, 82, 85, 91, 92, 102, 103, 107, 109, 110, 111, 127, 135, 140, 142, 144, 162, 165, 167, 186, 190, 207, 282, 289], "ζ = 1/2*": [19, 20, 29, 30, 46, 52, 69, 79, 80, 87, 93, 99, 103, 107, 109, 115, 116, 130, 137, 142, 143, 143, 154, 164, 170, 185, 190, 208, 282, 290], "ζ = 1": [28, 29, 29, 44, 45, 48, 70, 77, 77, 85, 91, 94, 104, 109, 109, 118, 123, 131, 139, 141, 142, 143, 150, 163, 171, 183, 190, 208, 281, 290]}, "(0, 0, ζ)": {"ζ = 0": [0, 0, 0, 29, 47, 57, 68, 85, 86, 90, 92, 102, 103, 104, 109, 111, 114, 127, 135, 140, 142, 144, 154, 162, 165, 186, 190, 209, 273, 289], "ζ = 1/4*": [17, 26, 28, 40, 50, 54, 64, 82, 85, 85, 92, 92, 106, 109, 111, 112, 114, 121, 139, 141, 142, 148, 151, 165, 166, 180, 192, 205, 276, 287], "ζ = 1/2": [26, 26, 48, 48, 51, 51, 72, 72, 81, 81, 89, 89, 109, 109, 113, 113, 115, 115, 140, 140, 144, 144, 166, 166, 169, 169, 198, 198, 282, 282]}}, "density_of_states": {"bin_width_cm-1": 20, "percent_of_modes": [1, 10, 8, 9, 12, 15, 10, 11, 9, 6, 3, 0, 0, 3, 4]}, "mean_frequency_cm-1": 121, "mean_frequency_by_element_cm-1": {"K": 109, "Pt": 87, "As": 149}, "debye_temperature_of_the_mean_frequency_K": 232, "widest_gap_cm-1": 64, "branch_groups": [{"branches": 28, "range_cm-1": [0, 209], "kinetic_energy_percent": {"K": 43, "As": 36, "Pt": 21}}, {"branches": 2, "range_cm-1": [273, 291], "kinetic_energy_percent": {"As": 91}}], "zero_point_energy_meV_per_atom": 22.5, "vibrational_free_energy_meV_per_atom": {"50 K": 21, "100 K": 14, "200 K": -14, "298 K": -53, "600 K": -217, "1000 K": -495}, "vibrational_entropy_J_per_K_mol_atoms": {"50 K": 7.9, "100 K": 18.7, "200 K": 33.5, "298 K": 43.0, "600 K": 60.1, "1000 K": 72.7}, "isochoric_heat_capacity_J_per_K_mol_atoms": {"50 K": 11.6, "100 K": 19.1, "200 K": 23.1, "298 K": 24.1, "600 K": 24.7, "1000 K": 24.9}, "isochoric_specific_heat_at_298_K_J_per_g_K": 0.284, "mean_on_site_force_constant_N_per_m": {"K": 30, "Pt": 140, "As": 123}, "rms_displacement_along_one_axis_at_298_K_Å": {"K": 0.158, "Pt": 0.143, "As": 0.133}, "rms_displacement_along_one_axis_at_0_K_Å": {"K": 0.067, "Pt": 0.041, "As": 0.048}, "rms_displacement_by_axis_at_298_K_Å": {"K": {"a": 0.158, "b": 0.158, "c": 0.157}, "Pt": {"a": 0.191, "b": 0.114, "c": 0.107}, "As": {"a": 0.132, "b": 0.137, "c": 0.131}}}, "ground_state": {"method": "r²SCAN+rVV10", "program": "dft", "energy_above_hull_meV_per_atom": 8, "magnetic_order": "none"}, "notes_on_the_results": {"notes": ["The optical frequencies at Γ are without the shift of the longitudinal modes, which takes none above the highest.", "The zone's boundary is listed only where a wave doubles the cell. The softest mode there has 79% of its kinetic energy on Pt and 16% on As, and moves the atoms mostly along a. Pt moves furthest.", "The remaining notes are on the crystal's structure and ground state.", "In r²SCAN+rVV10, a gap as narrow as this crystal's is often half the real one, or less."]}, "run_times": {"this_property": ["r²SCAN+rVV10 single point, 48 runs: from 10 s (10 atoms, 256 k-points) to 57 s (20 atoms, 128 k-points) on 16 vCPUs, summing to 34 min.", "r²SCAN DFPT permittivity and Born charges with their ground state (10 atoms, 144 k-points, further k-points of its own for the field's response): 1.9 min on 16 vCPUs (AMD EPYC).", "phonopy, phonon spectrum and thermal properties from given force constants (10 atoms): 2 s on 4 vCPUs (Intel Xeon).", "phonopy, phonon density of states from given force constants (10 atoms): 1 s on 4 vCPUs (Intel Xeon).", "phonopy, phonon dispersion from given force constants (10 atoms): 1 s on 4 vCPUs (Intel Xeon).", "Together these used 9.5 vCPU-hours."]}}